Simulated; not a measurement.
{"formula": "LiTlMgBr4", "space_group": "P2_1/m", "property": "orbital make-up of the electronic states", "method": {"name": "r²SCAN+rVV10, with Löwdin's projections of the states", "program": "our DFT code", "known_error": "In our tests on 61 crystals, our DFT code and VASP agreed within 0.05 eV on a centre and 1 point on a share nine times in ten, but another choice of orbitals often changes a share by 10 to 60% of itself, and typically moves a centre by 0.1 eV, or by 0.3 for an early metal's d and 0.7 for a metal's p."}, "notes": ["Our DFT code projects the states on free atoms' orbitals, made orthogonal by Löwdin's method, and our own script averages over energy, so counts and shares are approximate.", "A shell's centre is the mean energy of the middle 80% of its filled states, over all its element's atoms, and its marks are the means around their 10% and 90% points. Its count includes its share of the bonds, so a formally empty shell has one too.", "Energies are from the valence-band top, and states are counted down to −17 eV. A shell may have gaps between its marks, so its centre is a mean and needn't be a level. Weight in a distant band can pull a mark far out, and the centre too.", "The shares of the highest filled and the lowest empty state are means over any states that are degenerate with them. Those within 0.3 eV can differ, since a flatter band nearby can outweigh that state.", "The rest of the states lies in shells that aren't named, such as most elements' outer s, or in no orbital, as between the atoms. Most metals' empty p shells aren't projected on, so their neighbours' counts and shares take in part of that weight.", "These states are calculated without spin–orbit coupling, which would split Br 4p and Tl 6p.", "The remaining notes are on the crystal's structure and ground state.", "Without spin–orbit coupling, the gap in r²SCAN+rVV10 of a halide of Tl or Pb is typically about 10% too narrow.", "With spin–orbit coupling a gap in r²SCAN+rVV10 is usually too narrow, so it needn't be nearer the real one than the gap without."], "structure": {"cell": {"a": 6.544, "b": 7.425, "c": 8.678, "beta": 102.93}, "sites": [["Li", "2e", 0.1937, 0.25, 0.3363], ["Tl", "2e", 0.2947, 0.25, 0.9317], ["Mg", "2e", 0.6999, 0.25, 0.3417], ["Br", "2e", 0.0134, 0.25, 0.5642], ["Br", "2e", 0.871, 0.25, 0.1072], ["Br", "4f", 0.4359, 0.0008, 0.2776]], "relaxed_in": "r²SCAN+rVV10", "starting_structure": "a calculated one from the Alexandria database"}, "values": {"filled_shells": {"Tl 6s": {"electrons_per_atom": 2.0, "centre_eV": -3.3, "lower_mark_eV": -4.3, "upper_mark_eV": -0.5}, "Tl 6p": {"electrons_per_atom": 0.8, "centre_eV": null, "lower_mark_eV": null, "upper_mark_eV": -1.0}, "Br 4p": {"electrons_per_atom": 5.6, "centre_eV": -1.42, "lower_mark_eV": -2.8, "upper_mark_eV": -0.5}}, "shares_within_0.3_eV_of_the_valence_band_top_percent": {"Br 4p": 88, "Tl 6s": 10, "Tl 6p": 1, "the rest": 1}, "shares_within_0.3_eV_of_the_conduction_band_bottom_percent": {"Tl 6p": 75, "Br 4p": 9, "the rest": 16}, "shares_of_the_highest_filled_state_percent": {"Br 4p": 80, "Tl 6s": 19, "the rest": 1}, "shares_of_the_lowest_empty_state_percent": {"Tl 6p": 79, "Br 4p": 9, "the rest": 12}}, "ground_state": {"method": "r²SCAN+rVV10", "program": "our DFT code", "energy_above_hull_meV_per_atom": 85, "magnetic_order": "none"}, "notes_on_the_results": {"notes": ["Part of Tl 6p lies far down, among the s bands, which pull its lower mark down to −13.7 eV, and can pull its centre too, which comes out at −4.01 eV, so neither is given as a value."]}, "run_times": {"this_property": ["Our DFT code, r²SCAN+rVV10 single point with density of states (14 atoms, 48 k-points, 504-point k-mesh for the density of states): 37 s on 16 vCPUs (Intel Xeon)."]}}